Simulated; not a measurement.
{"material": "amorphous In₆₁Zn₂₈Sn₁₁ oxide", "nominal_atomic_percent": {"In": 25.26, "O": 58.59, "Sn": 4.55, "Zn": 11.59}, "how_its_cells_were_made": "The learned potential PET-MAD-S 1.6 cooled 6 melts of about 102 atoms (starting temperature 3000 to 3500 K) at 70 to 640 K/ps, with its pressure corrected to DFT's, to 45% of their starting temperature, and then to 300 K in a few ps. VASP, in r²SCAN+rVV10 without spin, then relaxed each glass's atoms and volume at 0 K. Springs kept the hot anions from pairing. So fast a quench leaves more disorder than a real glass has, and the composition may really crystallise or unmix.", "cell": "Number 6 of 6. One cell's values scatter about the glass's.", "atoms_in_the_cell": {"In": 24, "O": 57, "Sn": 5, "Zn": 11}, "structure": {"method": "A learned potential's quench, last relaxed in r²SCAN+rVV10 by our DFT code.", "cubic_cell_side_angstrom": 10.681, "positions_angstrom": {"In": [[2.02, 0.65, 2.23], [5.37, 4.82, 1.64], [6.43, 6.63, 7.04], [3.55, 4.32, 7.19], [9.61, 9.89, 8.21], [10.62, 3.73, 2.7], [4.49, 9.48, 8.08], [4.77, 7.04, 9.96], [7.05, 9.89, 0.06], [10.09, 5.65, 0.34], [1.44, 7.52, 8.21], [1.13, 9.7, 5.42], [9.22, 10.53, 2.9], [5.72, 1.28, 2.89], [4.67, 1.12, 10.47], [8.28, 7.09, 2.41], [0.96, 5.74, 5.48], [3.81, 0.3, 5.26], [9.03, 6.63, 8.39], [4.3, 8.91, 2.29], [1.63, 7.21, 2.69], [6.79, 9.43, 5.04], [7.84, 3.08, 1.1], [6.12, 4.03, 9.03]], "O": [[2.5, 6.35, 6.76], [8.99, 4.88, 1.99], [5.22, 10.01, 3.78], [5.94, 8.01, 8.57], [4.56, 3.14, 10.42], [8.29, 8.22, 7.23], [10.24, 3.15, 7.1], [1.07, 4.62, 1.01], [8.92, 10.58, 10.09], [3.79, 5.68, 0.44], [10.41, 7.24, 1.81], [2.26, 3.51, 8.85], [8.46, 8.46, 4.17], [10.29, 0.47, 4.78], [5.9, 0.1, 9.08], [7.21, 2.73, 6.04], [9.82, 5.97, 6.33], [7.06, 5.51, 5.26], [0.27, 5.88, 9.0], [5.59, 10.62, 6.43], [1.49, 5.14, 3.57], [8.28, 9.12, 1.62], [1.98, 3.76, 5.82], [4.39, 4.78, 5.02], [5.38, 8.71, 0.53], [0.44, 8.83, 9.6], [6.26, 6.58, 2.46], [0.19, 0.99, 8.82], [4.88, 2.68, 7.63], [4.34, 2.1, 4.39], [6.63, 1.16, 0.98], [7.54, 0.54, 3.95], [4.03, 0.48, 1.67], [0.79, 7.73, 4.59], [0.19, 10.48, 1.49], [2.41, 8.73, 1.42], [5.5, 7.81, 5.6], [4.88, 5.53, 8.23], [9.46, 1.96, 1.86], [7.69, 5.13, 7.94], [8.74, 7.12, 10.38], [2.41, 10.2, 3.89], [3.63, 3.68, 2.12], [8.4, 0.6, 7.1], [3.17, 8.11, 9.14], [0.19, 8.75, 6.97], [1.9, 1.02, 6.39], [1.47, 2.35, 3.56], [3.62, 7.28, 3.55], [1.69, 1.95, 0.56], [7.36, 2.37, 9.02], [3.16, 0.15, 9.3], [9.73, 3.28, 4.59], [3.11, 9.28, 6.43], [6.85, 4.65, 0.19], [6.44, 3.32, 2.83], [9.78, 3.21, 10.11]], "Sn": [[0.56, 2.25, 5.52], [10.43, 1.33, 0.1], [6.48, 1.41, 7.49], [3.04, 3.68, 3.99], [2.72, 3.83, 0.24]], "Zn": [[9.49, 7.79, 5.64], [5.52, 6.37, 4.22], [6.16, 3.76, 4.78], [8.56, 4.41, 6.1], [3.49, 7.63, 5.48], [2.05, 1.44, 8.36], [9.96, 8.71, 0.47], [2.2, 9.41, 10.33], [8.53, 1.56, 5.25], [0.38, 3.97, 8.65], [9.13, 2.19, 8.35]]}}, "density": {"method": "The volume that VASP's r²SCAN+rVV10 gave after the learned potential's quench.", "known_error": "It was 4% from the measured density (root mean square) in 45 oxide glasses and dense films.", "g_per_cm3": 6.79}, "thermal_conductivity": {"method": "Calculated by the harmonic theory of Allen and Feldman, in r²SCAN+rVV10 without spin, by our plane-wave PAW DFT code. That relaxed the cell's atoms again at its volume, to 0.003 eV/Å, and found its force constants by perturbation theory, at 500 eV and Γ. They were interpolated to 4×4×4 wavevectors, with the long-ranged forces of the Born charges. A mode's diffusivity sums its couplings to the others by the heat flux, and we gave that sum's delta function a Gaussian's standard deviation of 1 meV, which is four spacings of the lower half of the modes. The modes have Bose–Einstein statistics, and the structure is frozen at every temperature. Anharmonicity, the long free paths of sound waves, any electrons' heat and a film's interfaces are left out.", "known_error": "It usually reads low, and it failed its check on films. For about 55 bulk oxide glasses at room temperature, it gave a median 0.8 of the measured value, and 0.65 to 1.1 for eight in ten. About a quarter of those were measured as diffusivities, which we multiplied by our own heat capacities. For 19 oxide and nitride films the median was 0.8 too, but that range was 0.5 to 1.6, and it predicted the changes between one laboratory's films no better than assuming none. In–Zn and In–Ga–Zn oxides read 0.45 to 0.75, and no oxide of Hf or Zr could be checked. Other temperatures are nearly unchecked, and the cold values can be much lower still, as Si₃N₄'s was at 100 K.", "at_300_k_w_per_m_k": 0.832, "along_x_y_and_z_at_300_k_w_per_m_k": [0.85, 0.773, 0.872], "by_temperature_w_per_m_k": {"100 K": 0.463, "150 K": 0.612, "200 K": 0.715, "250 K": 0.785, "300 K": 0.832, "400 K": 0.888, "500 K": 0.918, "600 K": 0.935}}, "dielectric_response": {"method": "Perturbation theory in r²SCAN+rVV10 by our DFT code, on a shifted 2×2×2 mesh, with the ions' part from the harmonic modes at Γ. One soft mode can dominate that part in a cell.", "known_error": "These weren't themselves checked against measurements. In 356 oxide cells both constants were a median 2% above those of a method in VASP, whose static constant erred by about 25% against measured oxides. That one was 1.6 to 1.8 times too high for five of nine films with much La or Zr, and only 0.4 to 0.6 of the four highest measured constants, those of Nb₂O₅, SrTa₂O₆, LaLuO₃ and a bismuth borate.", "electronic_dielectric_constant": 4.58, "static_dielectric_constant": 16.4, "mean_born_charges_e": {"In": 3.27, "O": -2.15, "Sn": 4.03, "Zn": 2.19}}, "notes_on_the_results": {"remarks": ["4 of the 6 melts showed Bragg peaks at first, and ended amorphous only when cooled again, faster."]}, "run_times": ["r²SCAN+rVV10 relaxation, perturbation theory with a field and Allen–Feldman sums in our DFT code (97 atoms): 595 s on 16 vCPUs (AMD EPYC)."]}